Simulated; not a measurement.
{"formula": "ZnMnF4", "space_group": "C2/c", "property": "Bader charges", "method": {"name": "r²SCAN+U (U = 1.7 eV on Mn), with Bader's analysis of the density", "program": "our DFT code", "known_error": "In our tests on over 100 crystals, our DFT code's and VASP's mean charges of an element differed by 0.01 e in the median, and by about 0.3 e at most, in perchlorates, where our DFT code's match a calculation with all the electrons."}, "notes": ["A Bader charge is not an oxidation state: in a salt it's usually smaller, and in an alloy it also counts how the atoms share the space.", "Our own script averages the atoms' charges, and gives any maximum of the density on a bond between two like atoms of a non-metal or metalloid to those atoms.", "The remaining notes are on the crystal's structure and ground state.", "In our tests on five chlorides and bromides, the gap in r²SCAN with a U was up to 1.5 eV too narrow. We have tested no fluoride, whose gap may be several eV too narrow.", "r²SCAN+U can choose the wrong magnetic order, or give one to a crystal that really has none."], "structure": {"cell": {"a": 11.103, "b": 5.286, "c": 5.118, "beta": 112.08}, "sites": [["Zn", "4e", 0, 0.2046, 0.25], ["Mn", "4c", 0.25, 0.25, 0], ["F", "8f", 0.1116, 0.0738, 0.6484], ["F", "8f", 0.1366, 0.4216, 0.2167]], "relaxed_in": "r²SCAN+U (U = 1.7 eV on Mn)", "starting_structure": "a calculated one from the Alexandria database"}, "values": {"mean_charges_e": {"Zn": 1.52, "Mn": 1.68, "F": -0.8}, "mean_basin_volumes_Å3": {"Zn": 8.8, "Mn": 10.1, "F": 12.7}}, "ground_state": {"method": "r²SCAN+U", "program": "our DFT code", "energy_above_hull_meV_per_atom": 50, "magnetic_order": "antiferromagnetic"}, "notes_on_the_results": {"notes": ["The remaining notes are on the crystal's structure and ground state.", "Another structure of this formula, one from Alexandria in space group P2_1/c, lies 47 meV per atom below the crystal."]}, "run_times": {"this_property": ["Our DFT code, r²SCAN+U single point with Bader charges (12 atoms, 294 k-points, spin-polarised): 30 s on 16 vCPUs (AMD EPYC)."]}}